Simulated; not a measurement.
{"formula": "TlPbI3", "space_group": "Cmcm", "property": "relaxed structure and ground state", "method": {"name": "MS2", "program": "VASP 6.6.1", "in_general": "The crystal is relaxed with density functional theory in VASP, a plane-wave PAW code, using MS2, a meta-GGA functional, with spin. DFT starts from a learned potential's guess (PET-MAD or PET-OMat) where that lies near the starting structure, and from the starting structure too where the guess goes far. A few collinear magnetic orders are tried wherever a moment survives, and the relaxation keeps the starting symmetry unless such an order lowers it. All this is at 0 K, for perfectly ordered crystals, without zero-point energy, spin–orbit coupling, a Hubbard U or long-range dispersion forces. VASP gives the energies, forces and stresses, and our own optimiser moves the atoms and the cell, with the stress corrected for the finite cutoff. In our tests, runs on one structure settled in states up to 0.17 eV per atom apart, and volumes were up to 8% too small.", "caveats": ["Spin–orbit coupling, which is left out, may narrow this gap. In our tests on 186 insulators with lead, pooled over methods from PBE and r²SCAN to hybrids and G₀W₀, it took 0.3 eV off the gap in the median, and up to 1.4."]}, "structure": {"cell": {"a": 4.616, "b": 15.099, "c": 11.809}, "sites": [["Tl", "4c", 0, 0.248, 0.25], ["Pb", "4a", 0, 0, 0], ["I", "4c", 0, 0.9189, 0.25], ["I", "8f", 0, 0.3581, 0.5589]], "relaxed_in": "MS2", "starting_structure": "a measured one from the Crystallography Open Database", "before_relaxation": {"space_group": "Cmcm", "cell": {"a": 4.625, "b": 14.885, "c": 11.857}, "sites": [["Tl", "4c", 0, 0.2489, 0.25], ["Pb", "4a", 0, 0, 0], ["I", "4c", 0, 0.9224, 0.25], ["I", "8f", 0, 0.3564, 0.5565]]}}, "values": {"volume_Å3_per_atom": 41.15, "density_g_per_cm3": 6.39, "formation_energy_eV_per_atom": -0.592, "band_gap_eV": 2.32, "least_direct_gap_eV": 2.36, "magnetic_order": "none"}, "measured": ["Measured at an unlisted temperature: a = 4.625 Å, b = 14.885 Å and c = 11.857 Å (Zeitschrift für Naturforschung B 32, 975, 1977; COD 7221381). The relaxed volume is 0.8% larger. In the measured cell, the relaxed fractional coordinates put every atom within 0.06 Å of its measured place."], "notes_on_the_results": {"notes": ["Relaxed TlPbI₃: space group Cmcm, 10 atoms in the primitive cell, 41.15 Å³ per atom, 6.39 g/cm³", "Neighbours: Tl has 8 I (2 at 3.46, 4 at 3.60 and 2 at 4.01 Å). Pb has 6 I (2 at 3.20 and 4 at 3.23 Å) [PbI₆ octahedron, angles 87 to 93°]. I1 has 2 Pb at 3.20 Å and 2 Tl at 3.46 Å. I2 has 2 Pb at 3.23 Å (91° apart) and 3 Tl (2 at 3.60 and 1 at 4.01 Å).", "Formation energy: −0.592 eV per atom, from hcp Tl (space group P6_3/mmc), fcc Pb (space group Fm-3m) and solid I₂ (space group Cmce).", "Magnetism: no moments survive from a start with parallel spins.", "Band gap (MS2): 2.32 eV, indirect, from a point near k = (0.22, 0, 0) to the zone-boundary point k = (0, 1, 0). The least direct gap is 2.36 eV, at the zone-boundary point k = (0, 1, 0). Spin–orbit coupling, which is left out, may narrow this gap. In our tests on 186 insulators with lead, pooled over methods from PBE and r²SCAN to hybrids and G₀W₀, it took 0.3 eV off the gap in the median, and up to 1.4. Here k is in the reciprocal axes of the conventional cell."]}, "run_times": {"this_calculation": ["VASP, MS2 single point (10 atoms, 12 k-points, spin-polarised, light settings): 3.6 min on 4 vCPUs (AMD EPYC).", "The learned potential PET-OMat, finite-difference Hessian to precondition DFT's relaxation, 2 runs (10 atoms): 9 to 13 s each on 4 vCPUs.", "VASP, MS2 relaxation (10 atoms, 12 k-points, 4 steps): 9.9 min on 4 vCPUs (AMD EPYC).", "VASP, MS2 relaxation (10 atoms, 81 k-points, 3 steps): 6.3 min on 16 vCPUs (AMD EPYC).", "VASP, MS2 single point with band energies (10 atoms, 24 k-points, bands at 75 k-points): 18 min on 4 vCPUs (AMD EPYC).", "Together these used 3.8 vCPU-hours."]}}